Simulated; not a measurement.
{"formula": "RbPaS3", "space_group": "Pm-3m", "property": "point defect", "of": {"defect": "Ni on Pa's site"}, "method": {"name": "r²SCAN+rVV10 supercell at one k-point, searched from several starting structures in PBEsol, corrected for its size, and set against HSE06's band edges", "program": "VASP 6.6.1, with our DFT code for the band edges and the permittivity, and pydefect 0.10.1 for the correction", "known_error": "Twenty-nine levels of Ti to Cu, nearly all in tetrahedral semiconductors, were 0.2 eV from measured ones on average, but both in gaps of over 3.5 eV were 0.8 too high; formation energies were 0.5 eV off for Schottky and Frenkel pairs, nearly all in halides, and a like calculation of neutral oxygen vacancies was 0.8 eV off."}, "notes": ["Charges from +1 to −4 were calculated, in a supercell of 50 atoms whose images lie 11.7 Å apart. There, at one mean-value k-point, away from Γ, VASP relaxed 29 defect structures with PBEsol, and then, with r²SCAN+rVV10, the best at each charge that the defect held. A relaxation stops, often at its first step in the second functional, once it is predicted to gain under 4 meV more in the first or 8 meV in the second, and that gain is counted. One that runs out of steps may have up to 50 meV left. The size correction (after Kumagai and Oba) uses a static permittivity of 26.", "The remaining notes are on the crystal's structure and ground state.", "Few compounds of Pa have been made, so a missing competing phase is likelier than usual.", "The gap in r²SCAN+rVV10 is typically 20 to 30% too narrow, by our tests.", "With spin–orbit coupling a gap in r²SCAN+rVV10 is usually too narrow, so it needn't be nearer the real one than the gap without."], "caution": "Some of these results are doubtful; see the notes after them.", "values": {"host_band_gap_eV": 2.12, "stable_charges": null, "transition_levels": [{"charges": "0/-1", "above_valence_band_eV": null, "below_conduction_band_eV": null}, {"charges": "-1/-3", "above_valence_band_eV": null, "below_conduction_band_eV": null}], "formation_energy_with_fermi_level_at_valence_band_top_eV": {"+1": 3.18, "0": 3.14, "-1": null, "-2": 4.5, "-3": 4.67}, "formation_energy_with_fermi_level_in_mid_gap_eV": 1.48, "growth_for_these_energies": {"favours_the_defect": "most", "chemical_potentials_from_elements_at_0_K_eV": {"Ni": -1.08, "Pa": -6.29}, "in_equilibrium_with": ["solid Rb₃PaS₈ (structure by analogy)", "solid Rb₃PaS₄ (structure by analogy)", "solid NiS₂ from the Materials Project"]}, "unpaired_electrons": {"0": null, "-1": null, "-3": 2}, "capture_of_a_carrier": {"charge_before": -2, "captures": "electron", "zero_phonon_line_eV": 1.96, "relaxation_energy_eV": 0.29, "mean_phonon_energy_meV": null, "huang_rhys_factor": null, "classical_barrier_to_nonradiative_capture_eV": null, "emission_peak_if_radiative_eV": 1.67, "emission_width_at_300_K_eV": 0.29}}, "structure": {"cell": {"a": 5.238}, "sites": [["Rb", "1a", 0, 0, 0], ["Pa", "1b", 0.5, 0.5, 0.5], ["S", "3c", 0, 0.5, 0.5]], "relaxed_in": "r²SCAN+rVV10", "starting_structure": "a calculated one from the Open Quantum Materials Database"}, "ground_state": {"method": "r²SCAN+rVV10", "program": "our DFT code", "energy_above_hull_meV_per_atom": 0, "magnetic_order": "none"}, "notes_on_the_results": {"notes": ["Aligned by the mean electrostatic potential, HSE06's valence-band top lies 0.27 eV below r²SCAN+rVV10's, and its conduction-band bottom 0.33 eV above r²SCAN+rVV10's, whose gap is 1.52 eV with the supercell's settings. These values leave out spin–orbit coupling, which narrows the ground state's gap by 0.28 eV. Unless it is said below, a deep level stays put while those edges move, so its depth changes by that edge's shift.", "No positive state was found to be stable in the gap (though the crossing (+1/0) lies only 0.04 eV inside the valence band).", "At a charge of −3, with two unpaired electrons and 72% of the atoms' spin on one Ni, it has 6 S at 2.51 to 2.61 Å, where Pa had 6 S at 2.62 Å. At a charge of 0, with one unpaired electron and 68% of the atoms' spin on one Ni, it has 6 S at 2.26 to 2.69 Å, where Pa had 6 S at 2.62 Å, and lies 0.3 Å off the site, and 2 S atoms have moved 0.8 to 0.9 Å towards the defect's site, and two S have formed a bond of 2.04 Å.", "At a charge of −2 the defect can capture an electron from the conduction-band bottom, which frees 1.96 eV. The atoms then move, by 1.1 amu^½ Å in mass-weighted distance, and give 0.29 eV to phonons, so the emission peaks at 1.67 eV. Of that relaxation, 0.25 eV is the correction for the cell's size, mostly for the ions' polarisation beyond it. The motion and its forces are only those within the cell. They relax too little within the cell for the phonons' energy to be told from noise, but by a classical estimate the band is 0.29 eV wide at half its height at 300 K. As it came, that energy is 35 meV, for a Huang–Rhys factor of 8.3, which is only for information. The two states' parabolas cross 2.4 eV up, which is the classical barrier to capture without light. Any error in HSE06's gap passes into these energies. This capture is at the level (−2/−3), 0.17 eV above the valence-band top and 1.96 eV below the conduction-band bottom. That isn't among the levels above, since the state at a charge of −2 misses being stable by 0.34 eV where it comes nearest. In that state, with three unpaired electrons and 54% of the atoms' spin on one Ni, it has 6 S at 2.50 to 2.59 Å, where Pa had 6 S at 2.62 Å. This isn't the light of a transition within Ni's own d or f shells, which wasn't calculated. With so little relaxation the barrier can't be told from noise either. The electron is taken from its band's edge, though by this method it first traps itself in this crystal, by 0.21 eV, which would lower the zero-phonon line by as much. In our tests in GaN, this method's emission peaks were 0.15 to 0.9 eV too low.", "Where Ni has a partly filled d or f shell, its levels are less sure, since r²SCAN misplaces such a shell. The spin isn't settled, since with three unpaired electrons the charge of 0 lies only about 0.08 eV higher than with one. At a charge of −1 a state with two unpaired electrons lay lowest in PBEsol, but had some of its charge in a band. So the one that was kept, with no unpaired electrons, may be an excited state, and that charge more stable than it seems. Much of the conduction-band bottom lies on Pa, whose 5f levels r²SCAN+rVV10 misplaces, so the defect's levels are less sure than usual.", "These further numbers aren't settled. A state at a charge of −4 isn't counted, since some of the charge is in a band. If it is counted, then by r²SCAN+rVV10's own states, at +1, 0, −1, −2, −3 and −4, (−3/−4) lies 0.05 eV below the conduction-band bottom. A carrier in a wide orbital is counted from its band edge there, and moves with it from r²SCAN to HSE06. The energy of so spread an electron depends on the cell. At its one k-point, the perfect crystal's lowest empty level lies 0.04 eV above the conduction-band bottom.", "The closed shell at a charge of −1 came out unstable beside a stable open one, from whose structure it wasn't started. So a lower form or spin of it may have been missed, and its energy and levels aren't settled.", "These numbers aren't settled, and are only for information. The charges that came out stable are 0 and −3. With the Fermi level at the valence-band top, the formation energy came out at 4.44 eV at a charge of −1. Counted from the valence-band top, the runs put the level (0/−3) at 0.51 eV.", "With the Fermi level less than 0.57 eV below the conduction-band bottom its energy is below zero, so it would form until it had pushed the Fermi level back.", "Its structure at a charge of −1 isn't described here, and may differ by bonds that are broken or made. Only the nearest neighbours are listed, so longer bonds may be left out."]}, "run_times": {"this_property": ["Our DFT code, r²SCAN single point, 2 runs (5 atoms): 4 s (54 k-points) and 6 s (256 k-points) on 4 vCPUs (AMD EPYC).", "Our DFT code, r²SCAN single point with band energies, 3 runs (5 atoms): from 4 s (54 k-points, bands at 9 k-points) to 6 s (128 k-points, bands at 4 k-points) on 4 vCPUs, summing to 16 s.", "Our DFT code, HSE06 single point (5 atoms, 54 k-points): 8 s on 16 vCPUs (Intel Xeon).", "Our DFT code, r²SCAN DFPT Γ-point phonons, permittivity and Born charges with their ground state (5 atoms, 5×5×5 k-mesh, 6×6×6 k-mesh for the field's response in a reduced basis, 10×10×10 k-mesh for the sum of the electric susceptibility): 2.3 min on 4 vCPUs (Intel Xeon).", "pydefect, finite-size charge corrections, 32 runs: 1 to 4 s each on 4 vCPUs, summing to 66 s.", "Its runs, timed or not, include those on the perfect crystal, and any on an element, but not those behind its hull of competing phases."]}}